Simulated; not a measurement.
{"formula": "Au4SnGe2", "space_group": "C2/m", "property": "electric field gradients and quadrupole couplings", "method": {"name": "r²SCAN", "program": "dft", "known_error": "These runs use's own PAW data, which differ from the ground state's."}, "notes": ["The gradients are for atoms at rest. Vzz is the tensor's principal value of largest size. A coupling is the size of eQVzz/h, for the isotope's tabulated quadrupole moment Q (Stone, IAEA, INDC(NDS)-0833, 2021). A site's number counts its element's sites in the structure's order.", "Spin–orbit coupling is left out, which can move the gradients at and beside Au and Sn. In our tests it moved some heavy elements' by next to nothing, and Bi's in Bi₂Se₃ by over half."], "caution": "Some of these results are doubtful; see the notes after them.", "values": {"sites": {"Au1": {"Vzz_1e21_V_per_m2": -8.14, "asymmetry": 0.45, "Vzz_axis": "towards a neighbouring Au", "isotope": "197Au", "quadrupole_coupling_size_MHz": 108, "highest_NQR_line_MHz": 55.6}, "Au2": {"Vzz_1e21_V_per_m2": 9.35, "asymmetry": 0.27, "Vzz_axis": "at 70° to its shortest bond (to Ge)", "isotope": "197Au", "quadrupole_coupling_size_MHz": 124, "highest_NQR_line_MHz": 62.6}, "Au3": {"Vzz_1e21_V_per_m2": -15.3, "asymmetry": 0.01, "Vzz_axis": "towards a neighbouring Ge", "isotope": "197Au", "quadrupole_coupling_size_MHz": 203, "highest_NQR_line_MHz": 101}, "Au4": {"Vzz_1e21_V_per_m2": 4.38, "asymmetry": 0.12, "Vzz_axis": "at 49° to its shortest bond (to Ge)", "isotope": "197Au", "quadrupole_coupling_size_MHz": 58.0, "highest_NQR_line_MHz": 29.0}, "Au5": {"Vzz_1e21_V_per_m2": 7.84, "asymmetry": 0.78, "Vzz_axis": "at 17° to its shortest bond (to Ge)", "isotope": "197Au", "quadrupole_coupling_size_MHz": 104, "highest_NQR_line_MHz": 57.0}, "Sn": {"Vzz_1e21_V_per_m2": -2.34, "asymmetry": 0.56}, "Ge1": {"Vzz_1e21_V_per_m2": -6.42, "asymmetry": 0.91, "isotope": "73Ge", "quadrupole_coupling_size_MHz": 30.4, "highest_NQR_line_MHz": 4.71}, "Ge2": {"Vzz_1e21_V_per_m2": -4.43, "asymmetry": 0.97, "isotope": "73Ge", "quadrupole_coupling_size_MHz": 21.0, "highest_NQR_line_MHz": 3.22}}}, "structure": {"cell": {"a": 13.527, "b": 3.968, "c": 11.153, "beta": 104.08}, "sites": [["Au", "2a", 0, 0, 0], ["Au", "2d", 0, 0.5, 0.5], ["Au", "4i", 0.1238, 0, 0.8177], ["Au", "4i", 0.2238, 0, 0.0776], ["Au", "4i", 0.3398, 0, 0.6357], ["Sn", "4i", 0.3003, 0, 0.3408], ["Ge", "4i", 0.0285, 0, 0.355], ["Ge", "4i", 0.3885, 0, 0.8759]], "relaxed_in": "r²SCAN", "starting_structure": "a calculated one from the Alexandria database"}, "ground_state": {"method": "r²SCAN", "program": "dft", "energy_above_hull_meV_per_atom": 93, "magnetic_order": "none"}, "notes_on_the_results": {"notes": ["At Au4, a coarser mesh of k-points changes the gradient by 10%.", "By Löwdin's projections in the DFT code, Au1's d orbitals hold 9.62 electrons, and dxy + dx²−y² − (dxz + dyz)/2 − dz² is +0.01, with z along the axis of Vzz; Au2's d orbitals hold 9.55 electrons, and dxy + dx²−y² − (dxz + dyz)/2 − dz² is −0.03, with z along the axis of Vzz; Au3's d orbitals hold 9.68 electrons, and dxy + dx²−y² − (dxz + dyz)/2 − dz² is +0.11, with z along the axis of Vzz. These counts move charge from anions to cations, so they compare only between sites with like neighbours, and to about 0.03 electron. A positive imbalance makes Vzz more positive, but uneven p orbitals, which aren't counted, often outweigh it.", "The gradient at Au1, Au2, Au3, Au4 and Au5 is less sure than the known error says. Those of linear gold(I) were 11 to 38% too small, and those of square-planar gold(III) up to 1.9 mm/s off, most of all where the measured one is near zero.", "At Sn, Ge1 and Ge2, a coarser mesh of k-points may change the gradient by up to a quarter, or by 0.04 × 10²¹ V/m² where it is small.", "Where the asymmetry is near 1, Vzz's sign and axis say little.", "The remaining notes are on the crystal's structure and ground state.", "The crystal's relaxation began in space group P-1 with 14 atoms in the primitive cell, and ended within 0.03 Å of the higher symmetry of space group C2/m."]}, "run_times": {"this_property": ["r²SCAN single point with electric field gradients (14 atoms, 720 k-points): 2.7 min on 16 vCPUs (Intel Xeon).", "r²SCAN single point with electric field gradients on a coarser k-mesh as a check (14 atoms, 378 k-points): 95 s on 16 vCPUs (Intel Xeon).", "r²SCAN single point (14 atoms, 378 k-points): 59 s on 16 vCPUs (Intel Xeon).", "Together these used 84 vCPU-minutes."]}}